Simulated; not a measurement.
{"formula": "Zn2Ge2AsP3", "space_group": "C2", "property": "point defect", "of": {"defect": "Er on Zn's site"}, "method": {"name": "r²SCAN supercell at one k-point, searched from several starting structures in PBEsol, corrected for its size, and set against HSE06's band edges, with the 4f electrons of Er held in the core, as many as Er³⁺ has", "program": "VASP 6.6.1, with our DFT code for the band edges and the permittivity, and pydefect 0.10.1 for the correction", "known_error": "This sort of defect wasn't checked systematically, but donors' levels deeper than 0.1 eV were 0.4 eV from measured ones on average, and anion vacancies' 0.6 eV; any level at which the 4f shell of Er gains or loses an electron is missing, and so is any charge that needs one; formation energies were 0.5 eV off for Schottky and Frenkel pairs, nearly all in halides, and a like calculation of neutral oxygen vacancies was 0.8 eV off."}, "notes": ["Charges from +1 to −3 were calculated, in a supercell of 48 atoms whose images lie 10.2 Å apart. There, at one mean-value k-point, away from Γ, VASP relaxed 21 defect structures with PBEsol, and then, with r²SCAN, the best at each charge that the defect held. A relaxation stops, often at its first step in the second functional, once it is predicted to gain under 4 meV more in the first or 8 meV in the second, and that gain is counted. One that runs out of steps may have up to 50 meV left. The size correction (after Kumagai and Oba) uses a static permittivity of 12.6 to 13.0 by axis.", "The 4f electrons of Er are held in the core, so any band edge, level or trapping that they would bring is left out.", "The remaining notes are on the crystal's structure and ground state.", "The gap in r²SCAN is typically 20 to 30% too narrow, by our tests."], "values": {"host_band_gap_eV": 1.8, "stable_charges": [1, 0, -1], "transition_levels": [{"charges": "+1/0", "above_valence_band_eV": 1.56, "below_conduction_band_eV": 0.24}, {"charges": "0/-1", "above_valence_band_eV": 1.79, "below_conduction_band_eV": 0.0}], "formation_energy_with_fermi_level_at_valence_band_top_eV": {"+1": 1.74, "0": 3.29, "-1": 5.09, "-2": 7.13, "-3": 9.06}, "formation_energy_with_fermi_level_in_mid_gap_eV": 2.63, "growth_for_these_energies": {"favours_the_defect": "most", "chemical_potentials_from_elements_at_0_K_eV": {"Er": -3.5, "Zn": -0.67}, "in_equilibrium_with": ["solid ZnGeAs₂ from the Materials Project", "solid ZnGeP₂ from the Materials Project", "solid GeAs from the Materials Project", "solid ErP from the Materials Project"]}, "unpaired_electrons_outside_4f_shells": {"+1": 0, "0": 1, "-1": 0}, "capture_of_a_carrier": {"charge_before": 0, "captures": "hole", "zero_phonon_line_eV": 1.56, "relaxation_energy_eV": 0.12, "mean_phonon_energy_meV": 30, "huang_rhys_factor": 3.8, "classical_barrier_to_nonradiative_capture_eV": 4.51, "emission_peak_if_radiative_eV": 1.44, "emission_width_at_300_K_eV": 0.19}}, "structure": {"cell": {"a": 12.142, "b": 5.493, "c": 5.511, "beta": 116.76}, "sites": [["Zn", "4c", 0.1291, 0, 0.8699], ["Ge", "4c", 0.1263, 0.5134, 0.381], ["As", "2a", 0, 0.2564, 0], ["P", "2b", 0, 0.7553, 0.5], ["P", "4c", 0.2501, 0.2594, 0.7441]], "relaxed_in": "r²SCAN", "starting_structure": "a calculated one from the Open Quantum Materials Database"}, "ground_state": {"method": "r²SCAN", "program": "our DFT code", "energy_above_hull_meV_per_atom": 4, "magnetic_order": "none"}, "notes_on_the_results": {"notes": ["Aligned by the mean electrostatic potential, HSE06's valence-band top lies 0.26 eV below r²SCAN's, and its conduction-band bottom 0.18 eV above r²SCAN's, whose gap is 1.36 eV with the supercell's settings. Unless it is said below, a deep level stays put while those edges move, so its depth changes by that edge's shift.", "At a charge of +1, it has 3 P at 2.61 Å and 1 As at 2.72 Å, where Zn had 3 P at 2.36 Å and 1 As at 2.44 Å. At a charge of 0, with one unpaired electron and 42% of the atoms' spin on one Er, it has 3 P at 2.58 to 2.61 Å and 1 As at 2.66 Å, where Zn had 3 P at 2.36 Å and 1 As at 2.44 Å, and lies 0.3 Å off the site. At a charge of −1, it has 3 P at 2.57 to 2.78 Å, 1 As at 2.75 Å and 1 Ge at 2.95 Å, where Zn had 3 P at 2.36 Å and 1 As at 2.44 Å, and lies 0.8 Å off the site, and one P atom has moved 0.9 Å away from the defect's site.", "At a charge of −3 it or the atoms near it can rearrange, but the best such structure that was found misses being stable by 0.38 eV where it comes nearest: it has 1 As at 2.68 Å, 3 P at 2.72 to 2.81 Å and 2 Ge at 2.88 to 2.97 Å, where Zn had 3 P at 2.36 Å and 1 As at 2.44 Å, and lies 1.1 Å off the site, and one As atom has moved 1.4 Å away from the defect's site, and one As and one P have formed a bond of 2.59 Å.", "These energies put the crystal 4 meV per atom above its competing phases of other formulas, which is within the functional's error, so it is taken as level with them, which narrows the chemical potentials' range or fixes them.", "At a charge of 0 the defect can capture a hole from the valence-band top, which frees 1.56 eV. The atoms then move, by 1.6 amu^½ Å in mass-weighted distance, and give 0.12 eV to phonons, so the emission peaks at 1.44 eV. Of that relaxation, 0.02 eV is the correction for the cell's size, mostly for the ions' polarisation beyond it. The motion and its forces are only those within the cell. By the forces that set off that motion, the phonons' mean energy is 30 meV, and so the Huang–Rhys factor is 3.8. That makes the band 0.14 eV wide at half its height in the cold, and 0.19 eV at 300 K. The two states' parabolas cross 4.5 eV up, which is the classical barrier to capture without light. Any error in HSE06's gap passes into these energies. Stiff modes rule the phonons' mean energy, so the Huang–Rhys factor is a lower bound. This isn't the light of a transition within Er's own d or f shells, which wasn't calculated. In our tests in GaN, this method's emission peaks were 0.15 to 0.9 eV too low.", "At a charge of −2, where it isn't stable, the last carriers may be the band's own, which only so small a cell holds near the defect. The level (0/−1) lies inside r²SCAN's own conduction band, and would leave the gap if it moved with that edge to HSE06's. The level (0/−1) lies so near the conduction-band bottom that the charge −1 may not be stable. The charge 0 is stable by only 0.12 eV, which is within this method's error, so it may not be stable at all. Only the nearest neighbours are listed, so longer bonds may be left out."]}, "run_times": {"this_property": ["Our DFT code, r²SCAN single point (8 atoms, 60 k-points): 5 s on 4 vCPUs (AMD EPYC 9R45).", "Our DFT code, HSE06 single point with band energies (8 atoms, 5×5×5 k-mesh, bands at 4 k-points): 97 s on 16 vCPUs (AMD EPYC).", "Our DFT code, r²SCAN single point with band energies (8 atoms, 128 k-points, bands at 4 k-points): 7 s on 4 vCPUs (AMD EPYC 9R45).", "Our DFT code, r²SCAN DFPT Γ-point phonons, permittivity and Born charges with their ground state (8 atoms, 96 k-points, 384-point k-mesh for the density and further k-points of its own for the field's response): 97 s on 16 vCPUs (AMD EPYC).", "pydefect, finite-size charge corrections, 24 runs: 1 to 3 s each on 4 vCPUs (AMD EPYC), summing to 56 s.", "Its runs, timed or not, include those on the perfect crystal, and any on an element, but not those behind its hull of competing phases."]}}